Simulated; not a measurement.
{"fragment": "CH2CCHCCH2", "formula": "C5H5", "face": "Mo(111)", "about": "Part of a network of reactions for the thermal atomic layer deposition of Mo on itself. The slab was cut from the crystal at rev-vdW-DF2's lattice (a = 3.149 Å), and is 9.7 Å thick, with its lowest 50% of atoms held. In rev-vdW-DF2 its surface energy is 8% above that of the lowest face that was tried, (110). In rev-vdW-DF2's tests of this slab with Cl, CO and an adatom, a finer k-mesh than the energies' moved an energy of adsorption by up to 0.03 eV (1.5%), a wider cell (where the site was the same) by 0.010 eV (0.6%), and more held layers by 0.06 eV (3.7%), where the percentages are of those energies' mean size.", "method": "Plane-wave PAW DFT. rev-vdW-DF2 made the structures and vibrations, from starts that learned potentials proposed, and r²SCAN+rVV10, optB88-vdW and RPBE are single points on those structures. optB88-vdW is close kin to rev-vdW-DF2, so their agreement shows little, and RPBE has no dispersion, so it binds large fragments too weakly. A star marks what is adsorbed. Each fragment is alone in its cell on a clean face, where a film that grows is crowded and rough. Energies are electronic, with no zero-point energy unless they say so. The slab is Mo84, with its lowest 42 atoms held, in a cell of 1.20 nm² by 25 Å, with a dipole correction. Its k-mesh is 2×2 shifted for structures and 3×3 shifted for energies, which are extrapolated from a Gaussian smearing of 0.2 eV. Each energy had a search for lower electronic states. rev-vdW-DF2's also tested for a magnet, and the other methods have spin only where it found one. Free molecules and solids were relaxed in rev-vdW-DF2 too, in cells and meshes of their own, and each method has one cutoff for them and the slab. Atoms count as bonded within 1.22 times the sum of their covalent radii plus 0.1 Å, and hollows of different stacking aren't told apart. Wavenumbers are with the slab held still, so by the reduced mass the stretch of a bond to one of its atoms is too low, by up to about half where that atom is much the lighter.", "search": "The learned potential PET-MAD relaxed 112 starts, which were made by docking it at random sites. It then tried 96 changes to the lowest. Another learned potential relaxed 144 more starts. DFT relaxed 4 of the proposed structures.", "known_errors": ["Against 9 binding energies of H, O and small molecules on Ru, Rh and Ir, derived from measurements, the mean absolute error was 0.33 eV (29% of the mean size) in rev-vdW-DF2, 0.49 (43%) in r²SCAN+rVV10, 0.33 (29%) in optB88-vdW and 0.29 (25%) in RPBE. In rev-vdW-DF2, all of them were too strong. RPBE's error is mostly that of NH₃ and two alkanes, which it binds too weakly or not at all. In rev-vdW-DF2, 7 differences between them of over 0.2 eV (0.61 on average) were 25% off, and 100% had the right sign. So rev-vdW-DF2 missed our pass mark (0.2 eV and 25%, with differences under 50% off and 85% right in sign). Trends between faces are barely tested. No measured case had a halogen, a precursor or a large ligand, or was on Mo or a compound.", "A random 75 early fragments were searched again, about three times as hard and from another seed. In rev-vdW-DF2 that found a state over 0.1 eV lower (3% of a mean formation energy) in 6 of them, by at most 0.8 eV. The larger ones among them had had about 50 to 65 starts on PET-MAD, where later ones have 112."], "first_starts_that_became_something_else_on_PET-MAD": {"CH2CCHCCH* + H*": 1}, "formation_energy_eV": {"reaction": "5 CH4(g) → CH2CCHCCH2* + 7.5 H2(g)", "rev-vdW-DF2": 3.9, "r²SCAN+rVV10": 4.35, "optB88-vdW": 3.96, "RPBE": 5.62, "range": "1.72 eV, 39% of their mean size (0.45 eV without RPBE)", "signs": "agree"}, "in_rev-vdW-DF2": {"bonded": "C to 1 Mo (×2); C to 3 Mo (×2); C to 2 Mo", "bonds_to_the_slab_Å": {"C1–Mo(s)": [2.28], "C4–Mo(s)": [2.29, 2.36, 2.5], "C5–Mo(s)": [2.29], "C7–Mo(s)": [2.06, 2.41, 2.53], "C8–Mo(s)": [2.33, 2.45]}, "own_bonds_Å": {"C1–C4": 1.42, "C4–C5": 1.47, "C5–C7": 1.42, "C7–C8": 1.5}, "bader_charge_e": -1.67, "bader_charges_e": {"C1": -0.25, "C4": -0.46, "C5": -0.17, "C7": -0.52, "C8": -0.35}, "work_function_eV": {"clean": 4.27, "with_it": 4.06}, "d_band_centre_of_the_bonded_atoms_when_clean_eV": -0.13, "largest_move_of_a_slab_atom_Å": 0.2, "wavenumbers_cm-1": "147 163 182 222 276 312 361 385 396 499 550 566 614 763 800 821 935 959 1020 1071 1212 1240 1334 1371 1400 2873 2937 2941 2972 3014", "poses_and_their_eV_above_it_on_the_structures_mesh": [["C to 1 Mo (×2); C to 3 Mo (×2); C to 2 Mo", 0.0], ["C to 2 Mo (×2); C to 3 Mo (×2); C to 1 Mo", 0.02], ["C to 2 Mo (×2); C to 3 Mo; C to 1 Mo; C to 4 Mo; H to 1 Mo", 0.06], ["C to 2 Mo (×2); C to 4 Mo (×2); H to 1 Mo; C to 1 Mo", 0.2]], "structure_Å": "C1 0.00 0.00 2.04; H2 0.43 1.01 2.03; H3 -0.57 -0.25 2.95; C4 0.56 -1.05 1.26; C5 0.57 -2.40 1.82; H6 0.78 -2.45 2.90; C7 0.31 -3.63 1.15; C8 0.75 -5.01 1.56; H9 1.70 -5.04 2.13; H10 -0.04 -5.61 2.05; Mo(s) -1.18 0.34 0.12; Mo(s) 1.37 -0.12 -0.67; Mo(s) 2.13 -2.42 0.15; Mo(s) 0.54 -4.51 -0.70; Mo(s) -1.95 -3.90 0.04; Mo(s) 1.35 -6.84 0.06"}, "run_times": ["a search for a fragment's poses with the learned potential PET-MAD (94 atoms): 558 s on 16 vCPUs (AMD EPYC).", "relaxations with a learned potential, and not DFT (94 atoms): 27 s on one shared H100.", "rev-vdW-DF2 relaxation of a slab, 5 runs (84 to 94 atoms): 71 to 366 s each on 16 vCPUs (AMD EPYC, Intel Xeon).", "rev-vdW-DF2 single point on a slab, with a search for lower electronic states, 4 runs (84 to 94 atoms): 55 to 929 s each on 16 vCPUs (AMD EPYC, Intel Xeon).", "r²SCAN+rVV10 single point on a slab, with a search for lower electronic states, 2 runs (84 to 94 atoms): 183 to 283 s each on 16 vCPUs (AMD EPYC).", "optB88-vdW single point on a slab, with a search for lower electronic states, 2 runs (84 to 94 atoms): 81 to 475 s each on 16 vCPUs (Intel Xeon).", "RPBE single point on a slab, with a search for lower electronic states, 2 runs (84 to 94 atoms): 74 to 168 s each on 16 vCPUs (Intel Xeon).", "rev-vdW-DF2 force constants of an adsorbate by finite differences in the DFT code, 2 runs (94 atoms): 1,167 to 2,296 s each on 16 vCPUs (Intel Xeon)."]}